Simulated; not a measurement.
{"fragment": "Ti(C6H6)2", "formula": "TiC12H12", "abbreviations": {"C6H6": "benzene, C6H6"}, "face": "TiSi(210)", "about": "Part of a network of reactions for the thermal atomic layer deposition of TiSi on itself. The slab was cut from the crystal at rev-vdW-DF2's lattice (a = 6.520, b = 3.632, c = 4.994 Å), and is 8.2 Å thick, with its lowest 56% of atoms held and Si outermost. In rev-vdW-DF2 it had the lowest surface energy of 38 endings of 9 low-index faces that aren't polar, each in its smallest cell, at chemical potentials midway between those of the film's equilibria with its two neighbouring solids. In rev-vdW-DF2's tests of this slab with Cl, CO and an adatom, a finer k-mesh than the energies' moved an energy of adsorption by up to 0.005 eV (0.3%), a wider cell (where the site was the same) by 0.006 eV (0.4%), and more held layers by 0.03 eV (1.6%), where the percentages are of those energies' mean size.", "method": "Plane-wave PAW DFT. rev-vdW-DF2 made the structures and vibrations, from starts that learned potentials proposed, and r²SCAN+rVV10, optB88-vdW and RPBE are single points on those structures. optB88-vdW is close kin to rev-vdW-DF2, so their agreement shows little, and RPBE has no dispersion, so it binds large fragments too weakly. A star marks what is adsorbed. Each fragment is alone in its cell on a clean face, where a film that grows is crowded and rough. Energies are electronic, with no zero-point energy unless they say so. The slab is Ti64Si64, with its lowest 72 atoms held, in a cell of 1.95 nm² by 27.5 Å, with a dipole correction. Its k-mesh is 2×2 shifted for structures and 2×2 shifted for energies, which are extrapolated from a Gaussian smearing of 0.2 eV. Each energy had a search for lower electronic states. rev-vdW-DF2's also tested for a magnet, and the other methods have spin only where it found one. Free molecules and solids were relaxed in rev-vdW-DF2 too, in cells and meshes of their own, and each method has one cutoff for them and the slab. Atoms count as bonded within 1.22 times the sum of their covalent radii plus 0.1 Å, and hollows of different stacking aren't told apart. Wavenumbers are with the slab held still, so by the reduced mass the stretch of a bond to one of its atoms is too low, by up to about half where that atom is much the lighter.", "search": "The learned potential PET-MAD relaxed 112 starts, which were made by bringing the free molecule down onto the face, and as that could put its centre on the slab, 72 more that were docked. It then tried 96 changes to the lowest. Another learned potential relaxed 144 more starts. DFT relaxed 4 of the proposed structures. Its metal stayed off the slab. ", "known_errors": ["Against 9 binding energies of H, O and small molecules on Ru, Rh and Ir, derived from measurements, the mean absolute error was 0.33 eV (29% of the mean size) in rev-vdW-DF2, 0.49 (43%) in r²SCAN+rVV10, 0.33 (29%) in optB88-vdW and 0.29 (25%) in RPBE. In rev-vdW-DF2, all of them were too strong. RPBE's error is mostly that of NH₃ and two alkanes, which it binds too weakly or not at all. In rev-vdW-DF2, 7 differences between them of over 0.2 eV (0.61 on average) were 25% off, and 100% had the right sign. So rev-vdW-DF2 missed our pass mark (0.2 eV and 25%, with differences under 50% off and 85% right in sign). Trends between faces are barely tested. No measured case had a halogen, a precursor or a large ligand, or was on Mo or a compound.", "In all 26 whole reactions that were checked against tabulated enthalpies (of metal halides, carbonyls and RuO₄), all four methods put the way from the gaseous precursor to the film too far uphill, by a mean 1.6 to 1.9 eV a molecule (47% to 57% of the mean size). Their spread doesn't show this error, and how it's shared among the steps is unknown.", "A random 75 early fragments were searched again, about three times as hard and from another seed. In rev-vdW-DF2 that found a state over 0.1 eV lower (3% of a mean formation energy) in 6 of them, by at most 0.8 eV. The larger ones among them had had about 50 to 65 starts on PET-MAD, where later ones have 112."], "adsorption_energy_eV": {"reaction": "Ti(C6H6)2(g) → Ti(C6H6)2*", "rev-vdW-DF2": -1.03, "r²SCAN+rVV10": -1.09, "optB88-vdW": -1.11, "RPBE": 0.09, "range": "1.20 eV, 145% of their mean size (0.08 eV without RPBE)", "signs": "differ, but only by RPBE's"}, "formation_energy_eV": {"reaction": "Ti(solid) + 12 CH4(g) → Ti(C6H6)2* + 18 H2(g)", "rev-vdW-DF2": 11.58, "r²SCAN+rVV10": 13.22, "optB88-vdW": 11.4, "RPBE": 14.54, "range": "3.14 eV, 25% of their mean size (1.82 eV without RPBE)", "signs": "agree"}, "desorption": {"about": "Whole, by detailed balance with an ideal gas, assuming that every collision sticks with no barrier, on 15 sites a nm². It may react sooner. The adsorbate's atoms vibrate harmonically on a rigid slab, with imaginary modes and those under 50 cm⁻¹ raised to that, which understates the entropy of what is loosely bound.", "°C": [200, 300, 400], "rev-vdW-DF2_zero_point_change_on_adsorbing_eV": 0.02, "free_energy_of_adsorption_at_10_Pa_eV": {"rev-vdW-DF2": [0.25, 0.5, 0.75], "r²SCAN+rVV10": [0.18, 0.43, 0.68], "optB88-vdW": [0.16, 0.42, 0.66]}, "log10_rate_constant_per_s": {"rev-vdW-DF2": [6.4, 8.1, 9.3], "r²SCAN+rVV10": [5.7, 7.5, 8.8], "optB88-vdW": [5.5, 7.4, 8.7], "range": [0.9, 0.7, 0.6]}, "unbound_at_this_structure_or_too_weakly_bound_for_a_rate_in": ["RPBE"]}, "in_rev-vdW-DF2": {"bonded": "C to 1 Ti", "bonds_to_the_slab_Å": {"C16–Ti(s)": [2.47]}, "own_bonds_Å": {"Ti1–C2": 2.26, "Ti1–C4": 2.27, "C2–C4": 1.43, "Ti1–C6": 2.28, "C4–C6": 1.42, "Ti1–C8": 2.27, "C6–C8": 1.42, "Ti1–C10": 2.27, "C8–C10": 1.43, "Ti1–C12": 2.28, "C2–C12": 1.42, "C10–C12": 1.42, "Ti1–C14": 2.22, "Ti1–C16": 2.2, "C14–C16": 1.45, "Ti1–C18": 2.21, "C16–C18": 1.45, "Ti1–C20": 2.24, "C18–C20": 1.42, "Ti1–C22": 2.25, "C20–C22": 1.43, "Ti1–C24": 2.23, "C14–C24": 1.43, "C22–C24": 1.43}, "bader_charge_e": 0.05, "bader_charges_e": {"Ti1": 1.47, "C2": -0.14, "C4": -0.14, "C6": -0.14, "C8": -0.15, "C10": -0.14, "C12": -0.14, "C14": -0.24, "C16": -0.34, "C18": -0.18, "C20": -0.15, "C22": -0.16, "C24": -0.15}, "work_function_eV": {"clean": 4.58, "with_it": 3.64}, "d_band_centre_of_the_bonded_atoms_when_clean_eV": 0.99, "largest_move_of_a_slab_atom_Å": 0.2, "wavenumbers_cm-1": "20 31 37 44 49 65 67 81 109 256 303 315 387 403 405 413 424 450 468 545 593 594 597 602 617 667 703 718 733 765 768 775 800 830 848 850 889 920 949 959 966 981 987 999 1015 1085 1094 1104 1121 1123 1127 1282 1306 1335 1354 1372 1376 1402 1407 1410 1411 1463 1467 3031 3094 3099 3102 3105 3107 3112 3112 3119 3119 3123 3128", "poses_and_their_eV_above_it_on_the_structures_mesh": [["C to 1 Ti", 0.0], ["C to 1 Ti", 0.02], ["Ti to 1 Si; C to 1 Ti; H to 1 Ti", 0.09], ["Ti to 1 Si; H to 1 Ti (×2); C to 1 Ti", 0.09]], "structure_Å": "Ti1 0.00 0.00 4.29; C2 0.59 -1.76 5.59; H3 1.28 -2.56 5.33; C4 1.08 -0.57 6.20; H5 2.15 -0.46 6.41; C6 0.19 0.49 6.51; H7 0.57 1.41 6.95; C8 -1.19 0.38 6.18; H9 -1.87 1.22 6.38; C10 -1.68 -0.81 5.58; H11 -2.74 -0.89 5.31; C12 -0.80 -1.88 5.30; H13 -1.17 -2.78 4.80; C14 -1.05 0.64 2.45; H15 -2.13 0.58 2.31; C16 -0.22 -0.52 2.16; H17 -0.70 -1.47 1.91; C18 1.19 -0.49 2.49; H19 1.80 -1.36 2.29; C20 1.75 0.68 3.08; H21 2.81 0.70 3.33; C22 0.93 1.82 3.36; H23 1.37 2.69 3.84; C24 -0.46 1.80 3.05; H25 -1.08 2.66 3.28; Ti(s) -0.57 0.05 -0.22"}, "run_times": ["a search for a fragment's poses with the learned potential PET-MAD (153 atoms): 1,393 s on 16 vCPUs (AMD EPYC).", "relaxations with a learned potential, and not DFT (153 atoms): 40 s on one shared H100.", "rev-vdW-DF2 relaxation of a slab, 5 runs (128 to 153 atoms): 98 to 1,972 s each on 16 vCPUs (AMD EPYC, Intel Xeon).", "rev-vdW-DF2 single point on a slab, with a search for lower electronic states, 3 runs (128 to 153 atoms): 168 to 594 s each on 16 vCPUs (AMD EPYC, Intel Xeon).", "r²SCAN+rVV10 single point on a slab, with a search for lower electronic states, 2 runs (128 to 153 atoms): 134 to 363 s each on 16 vCPUs (AMD EPYC, Intel Xeon).", "optB88-vdW single point on a slab, with a search for lower electronic states, 2 runs (128 to 153 atoms): 150 to 154 s each on 16 vCPUs (Intel Xeon).", "RPBE single point on a slab, with a search for lower electronic states, 2 runs (128 to 153 atoms): 49 to 59 s each on 16 vCPUs (AMD EPYC, Intel Xeon).", "rev-vdW-DF2 force constants of an adsorbate by finite differences in the DFT code, 5 runs (153 atoms): 1,422 to 3,545 s each on 16 vCPUs (AMD EPYC, Intel Xeon)."]}